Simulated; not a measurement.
{"formula": "Sr3O(CO4)", "space_group": "I4/mcm", "property": "point defect", "of": {"defect": "N on O's site", "site": ["O", "16l", 0.1182, 0.6182, 0.3328]}, "method": {"name": "HSE06 supercell at one k-point, with the atoms held where r²SCAN left them after a search in PBEsol, and corrected for its size", "program": "VASP 6.6.1, with our DFT code for the band gap and the permittivities, and pydefect 0.10.1 for the correction"}, "notes": ["Only the nearest neighbours are listed, so longer bonds may be left out.", "The remaining notes are on the crystal's structure and ground state.", "The gap in r²SCAN is typically 20 to 30% too narrow, by our tests."], "caution": "Some of these results are doubtful; see the notes after them.", "values": {"host_band_gap_eV": 6.58, "stable_charges": [2, 1, 0, -1], "transition_levels": [{"charges": "+2/+1", "above_valence_band_eV": 1.05, "below_conduction_band_eV": 5.53}, {"charges": "+1/0", "above_valence_band_eV": 1.28, "below_conduction_band_eV": 5.3}, {"charges": "0/-1", "above_valence_band_eV": 2.34, "below_conduction_band_eV": 4.24}]}, "structure": {"cell": {"a": 6.816, "c": 10.023}, "sites": [["Sr", "4a", 0, 0, 0.25], ["Sr", "8h", 0.1814, 0.6814, 0], ["C", "4b", 0, 0.5, 0.25], ["O", "4c", 0, 0, 0], ["O", "16l", 0.1182, 0.6182, 0.3328]], "relaxed_in": "r²SCAN", "starting_structure": "a guess, made by putting other elements into a known structure and scaling its cell"}, "ground_state": {"method": "r²SCAN", "program": "our DFT code", "energy_above_hull_meV_per_atom": 71, "magnetic_order": "none"}, "notes_on_the_results": {"notes": ["Charges from +3 to −1 were calculated, in a supercell of 72 atoms whose images lie 9.6 Å apart. There, at one mean-value k-point, away from Γ, VASP relaxed 17 defect structures with PBEsol, and then, with r²SCAN, the best at each charge that the defect held. A relaxation stops, often at its first step in the second functional, once it is predicted to gain under 4 meV more in the first or 8 meV in the second, and that gain is counted. One that runs out of steps may have up to 50 meV left. The size correction (after Kumagai and Oba) uses a static permittivity of 13.6 to 17.1 by axis. Of two sites it is on the one that is lowest at a charge of −1, by 1.44 eV in PBEsol. Its other charges were started only there, and on another site its levels may differ.", "VASP then ran HSE06 on five of the defect's structures and on the perfect cell, with the atoms held. Those are the states that were stable in r²SCAN or might become so, and the hybrid hasn't tested any other charge. The valence-band top is the perfect cell's highest level, moved by r²SCAN's step from its k-point to the true top, and the gap of 6.6 eV is HSE06's by our DFT code.", "As the Fermi level rises through the gap, the defect's charge goes from +2 to +1, then 0, then −1. (+2/+1) lies 1.05 eV above the valence-band top and 5.53 eV below the conduction-band bottom. (+1/0) lies 1.28 eV above the valence-band top and 5.30 eV below the conduction-band bottom. (0/−1) lies 2.34 eV above the valence-band top and 4.24 eV below the conduction-band bottom.", "Counting from the valence-band top, the study from r²SCAN's energies, in the same gap, has (+2/+1) at 1.03 eV; (+1/0) at 1.11 eV; (0/−1) at 2.32 eV.", "At a charge of −1, it has 1 C at 1.38 Å, where O had 1 C at 1.41 Å. At a charge of 0, with one unpaired electron and 71% of the atoms' spin on one N, it has 1 C at 1.42 Å, where O had 1 C at 1.41 Å. At a charge of +1, it has 1 C at 1.37 Å and 1 O at 1.56 Å, where O had 1 C at 1.41 Å, and lies 0.6 Å off the site. At a charge of +2, with one unpaired electron and 86% of the atoms' spin on one N and one O, it has 1 O at 1.37 Å and 1 C at 1.40 Å, where O had 1 C at 1.41 Å, and lies 0.9 Å off the site.", "At a charge of +2, HSE06 leaves a force of 1.0 eV/Å, net of any in the perfect cell, on an atom, so that state might gain up to some tenths of an eV by relaxing.", "The charge +1 is stable by only 0.11 eV, which is within this method's error, so it may not be stable at all. HSE06 often makes so wide a gap too narrow, by a few tenths of an eV or, in the widest, by over 2 eV, so levels may lie further from one edge or both than is given, and one just inside the true gap may be missed."], "on_the_method": {"known_error": "Only two deep acceptors' levels were checked, which were 0.06 and 0.13 eV deeper than measured."}}, "run_times": {"this_property": ["Our DFT code, r²SCAN single point (18 atoms, 75 k-points): 6 s on 4 vCPUs (Intel Xeon).", "Our DFT code, HSE06 single point with band energies (18 atoms, 3×3×3 k-mesh, bands at 2 k-points): 27 s on 16 vCPUs (AMD EPYC).", "Our DFT code, r²SCAN single point with band energies (18 atoms, 75 k-points, bands at 4 k-points): 13 s on 4 vCPUs (Intel Xeon).", "Our DFT code, r²SCAN DFPT Γ-point phonons, permittivity and Born charges with their ground state (18 atoms, 75 k-points, further k-points of its own for the field's response): 41 s on 16 vCPUs (Intel Xeon).", "pydefect, finite-size charge corrections, 22 runs: 2 to 4 s each on 4 vCPUs (AMD EPYC), summing to 56 s.", "Its runs, timed or not, include those on the perfect crystal, and the semilocal search for the defect's structures."]}}